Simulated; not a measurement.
{"formula": "Er2Y5Pd2Te2", "space_group": "Imm2", "property": "phonon spectrum", "method": {"name": "harmonic phonons by finite displacements in r²SCAN", "program": "Our DFT code for the forces and phonopy 4.13 for the interpolation, with our own scripts for the force constants and sums", "known_error": "In our tests on crystals that r²SCAN makes magnetic metals, the highest optical frequency at Γ, without any longitudinal shift, was typically 4% from the measured one and at worst 19% (12 crystals), but it gave a stable ferromagnet (hcp Co) a large imaginary mode in two programs."}, "notes": ["The force constants are from frozen waves at 5 distinct wavevectors, on a superlattice that is at least 7 Å across.", "The electrons are smeared by 0.15 eV, which weakens any anomaly that comes from the Fermi surface.", "On a superlattice under 10 Å across the displacements may be off by 5% or more, since it has few of the long waves on which they rest.", "The sums over the modes are given whether or not the crystal survives to each temperature, and leave out anharmonicity, thermal expansion, the electrons' part and the spins' part.", "The sums also lack the part of the 4f electrons that are held in the core.", "The k-points can move a metal's low modes far: in our tests a denser mesh raised one by half in one metal, and made a large imaginary one real in another.", "The spectrum is that of this magnetic state, and weak moments that the real metal lacks could hide an instability.", "An instability that the Fermi surface causes between the calculated wavevectors could be missed, as could a weak one to a uniform strain.", "The Debye temperature is that of a Debye spectrum with the same mean frequency, and can lie far from the usual one, which rests on the sound waves.", "The dispersion's lines are in the reciprocal axes of the conventional cell, and run from Γ up to the wave that doubles the primitive cell. A point with * is interpolated, which is least sure for the lowest branches, and can make a real mode imaginary. On a superlattice under 10 Å across, a low mode with * can be off by half or more, as one was in our test of HfVGe.", "Wavevectors q are in the reciprocal axes of the conventional cell.", "Our tests of these vibrations against measurement had no crystal with a partly filled 4f shell in the core.", "The values leave out spin–orbit coupling.", "The remaining notes are on the crystal's structure and ground state.", "Er is calculated as trivalent, with its 4f electrons held in the core, so their moment and levels are left out. Its PAW file is pslibrary's, regenerated with an added f projector that was set by agreement with VASP."], "caution": "The crystal's structure or ground state is in some doubt; see the notes after the results.", "structure": {"cell": {"a": 3.962, "b": 15.623, "c": 9.676}, "sites": [["Er", "4d", 0, 0.3152, 0], ["Y", "2a", 0, 0, 0.3804], ["Y", "4d", 0, 0.1276, 0.7929], ["Y", "4d", 0, 0.3565, 0.6446], ["Pd", "4d", 0, 0.2375, 0.3127], ["Te", "2a", 0, 0, 0.0421], ["Te", "2b", 0, 0.5, 0.1383]], "relaxed_in": "r²SCAN", "starting_structure": "a calculated one from the Open Quantum Materials Database"}, "values": {"has_imaginary_modes": false, "highest_frequency_cm-1": 166, "optical_frequencies_at_gamma_cm-1": [35, 62, 64, 65, 71, 72, 81, 82, 86, 90, 97, 99, 105, 107, 109, 110, 118, 118, 123, 124, 136, 137, 141, 142, 143, 150, 150, 150, 160, 162], "frequencies_at_zone_boundary_cm-1": {"q = (0, 0, 1)": [28, 42, 49, 50, 58, 61, 62, 71, 73, 74, 78, 80, 98, 99, 100, 105, 106, 111, 113, 115, 117, 120, 124, 129, 132, 133, 140, 145, 149, 151, 152, 164, 165], "q = (0, 1/2, 1/2)": [31, 38, 41, 47, 56, 58, 66, 69, 73, 79, 80, 86, 89, 96, 97, 105, 106, 108, 113, 115, 117, 123, 124, 132, 133, 139, 142, 144, 145, 149, 155, 160, 164], "q = (1/2, 0, 1/2)": [39, 39, 67, 70, 72, 72, 80, 81, 82, 83, 88, 96, 98, 103, 107, 107, 109, 113, 113, 120, 127, 128, 128, 133, 134, 139, 145, 146, 148, 153, 155, 160, 166], "q = (1/2, 1/2, 0)": [39, 40, 65, 72, 72, 73, 80, 82, 85, 86, 88, 92, 94, 102, 104, 105, 107, 112, 115, 121, 123, 128, 130, 130, 138, 144, 145, 146, 147, 152, 154, 163, 165]}, "dispersion_cm-1": {"(ζ, 0, 0)": {"ζ = 0": [0, 0, 0, 35, 62, 64, 65, 71, 72, 81, 82, 86, 90, 97, 99, 105, 107, 109, 110, 118, 118, 123, 124, 136, 137, 141, 142, 143, 150, 150, 150, 160, 162], "ζ = 1/2*": [39, 41, 65, 71, 72, 75, 80, 82, 85, 85, 88, 93, 95, 100, 104, 106, 110, 111, 113, 119, 125, 129, 129, 134, 135, 142, 145, 146, 149, 154, 154, 161, 166], "ζ = 1": [28, 42, 49, 50, 58, 61, 62, 71, 73, 74, 78, 80, 98, 99, 100, 105, 106, 111, 113, 115, 117, 120, 124, 129, 132, 133, 140, 145, 149, 151, 152, 164, 165]}, "(0, ζ, 0)": {"ζ = 0": [0, 0, 0, 35, 62, 64, 65, 71, 72, 81, 82, 86, 90, 97, 99, 105, 107, 109, 110, 118, 118, 123, 124, 136, 137, 141, 142, 143, 150, 150, 150, 160, 162], "ζ = 1/2*": [16, 25, 39, 43, 60, 64, 66, 67, 69, 77, 77, 88, 94, 97, 101, 105, 105, 111, 112, 115, 118, 120, 124, 133, 134, 137, 141, 145, 148, 150, 155, 158, 165], "ζ = 1": [28, 42, 49, 50, 58, 61, 62, 71, 73, 74, 78, 80, 98, 99, 100, 105, 106, 111, 113, 115, 117, 120, 124, 129, 132, 133, 140, 145, 149, 151, 152, 164, 165]}, "(0, 0, ζ)": {"ζ = 0": [0, 0, 0, 35, 62, 64, 65, 71, 72, 81, 82, 86, 90, 97, 99, 105, 107, 109, 110, 118, 118, 123, 124, 136, 137, 141, 142, 143, 150, 150, 150, 160, 162], "ζ = 1/2*": [30, 36, 42, 49, 57, 57, 63, 67, 70, 82, 83, 84, 92, 95, 98, 105, 106, 108, 112, 114, 117, 122, 123, 133, 133, 138, 141, 144, 145, 150, 153, 162, 163], "ζ = 1": [28, 42, 49, 50, 58, 61, 62, 71, 73, 74, 78, 80, 98, 99, 100, 105, 106, 111, 113, 115, 117, 120, 124, 129, 132, 133, 140, 145, 149, 151, 152, 164, 165]}}, "density_of_states": {"bin_width_cm-1": 10, "percent_of_modes": [0, 0, 1, 3, 3, 3, 8, 7, 9, 8, 9, 9, 9, 8, 10, 5, 6]}, "mean_frequency_cm-1": 106, "mean_frequency_by_element_cm-1": {"Er": 85, "Y": 119, "Pd": 93, "Te": 107}, "debye_temperature_of_the_mean_frequency_K": 203, "widest_gap_cm-1": 0, "zero_point_energy_meV_per_atom": 19.7, "vibrational_free_energy_meV_per_atom": {"50 K": 19, "100 K": 12, "200 K": -16, "298 K": -56, "600 K": -223, "1000 K": -504}, "vibrational_entropy_J_per_K_mol_atoms": {"50 K": 7.0, "100 K": 18.6, "200 K": 34.1, "298 K": 43.7, "600 K": 60.9, "1000 K": 73.6}, "isochoric_heat_capacity_J_per_K_mol_atoms": {"50 K": 12.5, "100 K": 20.4, "200 K": 23.7, "298 K": 24.4, "600 K": 24.8, "1000 K": 24.9}, "isochoric_specific_heat_at_298_K_J_per_g_K": 0.215, "mean_on_site_force_constant_N_per_m": {"Er": 81, "Y": 79, "Pd": 62, "Te": 94}, "rms_displacement_along_one_axis_at_298_K_Å": {"Er": 0.103, "Y": 0.096, "Pd": 0.12, "Te": 0.091}, "rms_displacement_along_one_axis_at_0_K_Å": {"Er": 0.038, "Y": 0.042, "Pd": 0.045, "Te": 0.038}, "rms_displacement_by_axis_at_298_K_Å": {"Er": {"a": 0.113, "b": 0.091, "c": 0.102}, "Y": {"a": 0.096, "b": 0.096, "c": 0.097}, "Pd": {"a": 0.092, "b": 0.111, "c": 0.15}, "Te": {"a": 0.09, "b": 0.087, "c": 0.095}}}, "ground_state": {"method": "r²SCAN", "program": "our DFT code", "energy_above_hull_meV_per_atom": 0, "magnetic_order_without_4f_moments": "ferromagnetic", "kind_of_order_is_decided_in_this_method": false}, "notes_on_the_results": {"notes": ["The zone's boundary is listed only where a wave doubles the cell. The softest mode there has 28% of its kinetic energy on Er, 27% on Pd, 25% on Y and 19% on Te, and moves the atoms mostly along c.", "The spectrum has no gap wider than 6 cm⁻¹.", "The forces are those of its calculated ferromagnetic order at 0 K.", "The remaining notes are on the crystal's structure and ground state.", "The magnetic order is undecided, since the lowest states are too close to rank with confidence. DFT often gives a metal weak moments, outside its 4f shells, that the real one lacks, so this one's may not be real."]}, "run_times": {"this_property": ["Our DFT code, r²SCAN single point, 94 runs (spin-polarised): from 1.8 min (11 atoms, 256 k-points) to 19 min (22 atoms, 128 k-points) on 16 vCPUs, summing to 12 h.", "phonopy, phonon spectrum and thermal properties from given force constants (11 atoms): 2 s on 4 vCPUs (AMD EPYC).", "phonopy, phonon density of states from given force constants (11 atoms): 1 s on 4 vCPUs (AMD EPYC).", "phonopy, phonon dispersion from given force constants (11 atoms): 2 s on 4 vCPUs (AMD EPYC).", "Together these used 189 vCPU-hours."]}}